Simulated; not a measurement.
{"formula": "Cu5Ge2", "space_group": "R3m", "property": "orbital make-up of the electronic states", "method": {"name": "r²SCAN, with Löwdin's projections of the states", "program": "our DFT code", "known_error": "In our tests on 61 crystals, our DFT code and VASP agreed within 0.05 eV on a centre and 1 point on a share nine times in ten, but another choice of orbitals often changes a share by 10 to 60% of itself, and typically moves a centre by 0.1 eV, or by 0.3 for an early metal's d and 0.7 for a metal's p."}, "notes": ["Our DFT code projects the states on free atoms' orbitals, made orthogonal by Löwdin's method, and our own script averages over energy, so counts and shares are approximate.", "A shell's centre is the mean energy of the middle 80% of its filled states, over all its element's atoms, and its marks are the means around their 10% and 90% points. Its count includes its share of the bonds, so a formally empty shell has one too.", "Energies are from the Fermi level, and states are counted down to −12 eV, or −17 for Ge 4s and Ge 4p. A shell may have gaps between its marks, so its centre is a mean and needn't be a level. Weight in a distant band can pull a mark far out, and the centre too.", "Densities of states are of both spins, and are converged to about 5%, except beside narrow peaks and in dips. Those at the Fermi level are averaged over about 0.1 eV, so beside a steep edge they take in its tail.", "The rest of the states lies in shells that aren't named, such as most elements' outer s, or in no orbital, as between the atoms. Most metals' empty p shells aren't projected on, so their neighbours' counts and shares take in part of that weight."], "values": {"filled_shells": {"Cu 3d": {"electrons_per_atom": 9.7, "centre_eV": -3.47, "lower_mark_eV": -4.9, "upper_mark_eV": -2.2}, "Ge 4s": {"electrons_per_atom": 1.6, "centre_eV": -9.02, "lower_mark_eV": -11.2, "upper_mark_eV": -2.1}, "Ge 4p": {"electrons_per_atom": 3.4, "centre_eV": -3.97, "lower_mark_eV": -6.8, "upper_mark_eV": -0.7}}, "states_at_the_fermi_level_per_eV_per_atom": 0.3, "mean_states_per_eV_per_atom_in_ranges_from_the_fermi_level": {"−1.5 to 0 eV": 0.35, "−0.3 to 0 eV": 0.32, "0 to 0.3 eV": 0.28, "0 to 1.5 eV": 0.24}, "shares_at_the_fermi_level_percent": {"Ge 4p": 47, "Cu 3d": 28, "Ge 4s": 7, "the rest": 19}, "states_at_the_fermi_level_per_eV_per_atom_of_its_element": {"Cu 3d": 0.11, "Ge 4s": 0.069, "Ge 4p": 0.49}}, "structure": {"cell": {"a": 4.067, "c": 19.574}, "sites": [["Cu", "3a", 0, 0, 0], ["Cu", "3a", 0, 0, 0.1237], ["Cu", "3a", 0, 0, 0.2535], ["Cu", "3a", 0, 0, 0.5066], ["Cu", "3a", 0, 0, 0.6378], ["Ge", "3a", 0, 0, 0.3825], ["Ge", "3a", 0, 0, 0.8708]], "relaxed_in": "r²SCAN", "starting_structure": "a calculated one from the Alexandria database"}, "ground_state": {"method": "r²SCAN", "program": "our DFT code", "energy_above_hull_meV_per_atom": 88, "magnetic_order": "none"}, "notes_on_the_results": {"notes": ["Within 1.5 eV of the Fermi level the density of states, per eV and atom and averaged over about 0.1 eV, is highest (0.50) at the lower end of that range. Within 1.5 eV of the Fermi level it is lowest (0.20) at +1.20 eV.", "The remaining notes are on the crystal's structure and ground state.", "Another structure of this formula, one from Alexandria in space group Cmcm, lies 15 meV per atom below the crystal."]}, "run_times": {"this_property": ["Our DFT code, r²SCAN single point with density of states (7 atoms, 10×10×10 k-mesh, 19×19×19 k-mesh for the density of states): 77 s on 16 vCPUs (Intel Xeon)."]}}